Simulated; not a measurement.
{"formula": "CaPdAu2Ga4", "space_group": "R-3m", "property": "relaxed structure and formation energy", "method": {"name": "r²SCAN", "program": "dft", "known_error": "On alloys and other crystals with few anions or none in our tests, it missed measured formation enthalpies by 0.05 eV per atom and volumes by 1.5% on average. Its competing phases and elements may have used any of our builds. Put on one zero, their energies agreed within 0.13 meV per atom in nine of ten, but about one magnetic run in fifty ended in another state."}, "notes": ["A learned potential took the relaxation's first steps, and DFT finished it. No distortion of lower symmetry was looked for, except any that an order of spins or orbitals brings, so the crystal may be unstable against one.", "The values with spin–orbit coupling rest on a further run, with no atom moved. All the others leave it out.", "The hull is built from a list of measured and predicted phases of these elements, in the same method. Most of those were relaxed by a learned potential and then loosely by DFT, which in a few left the potential's cell as it was.", "In our tests the cohesive energies of 22 transition metals missed by 0.4 eV per atom on average, and a compound carries its elements' errors in proportion.", "The states at the Fermi level are averaged over about 0.1 eV.", "A label such as Ga1 counts that element's sites, in the structure's order.", "The formation energy is relative to fcc Ca, fcc Pd (ferromagnetic in r²SCAN, unlike the real metal; the moments lower that metal by about 10 meV per Pd atom), fcc Au and α-Ga.", "Our list of phases has no other structure of this formula, so none was compared."], "caution": "Some of these results are doubtful; see the notes after them.", "structure": {"cell": {"a": 4.342, "c": 28.558}, "sites": [["Ca", "3a", 0, 0, 0], ["Pd", "3b", 0, 0, 0.5], ["Au", "6c", 0, 0, 0.2662], ["Ga", "6c", 0, 0, 0.1375], ["Ga", "6c", 0, 0, 0.4101]], "relaxed_in": "r²SCAN", "before_relaxation": {"source": "a calculated one from the Alexandria database", "space_group": "R-3m", "cell": {"a": 4.421, "c": 28.235}, "sites": [["Ca", "3a", 0, 0, 0], ["Pd", "3b", 0, 0, 0.5], ["Au", "6c", 0, 0, 0.2646], ["Ga", "6c", 0, 0, 0.1366], ["Ga", "6c", 0, 0, 0.4081]]}}, "values": {"formation_energy_eV_per_atom": -0.431, "energy_above_hull_meV_per_atom": 130, "cohesive_energy_eV_per_atom": 3.48, "band_gap_eV": 0.0, "states_at_fermi_level_per_eV_per_atom": 0.38, "unenhanced_sommerfeld_coefficient_mJ_per_K2_per_mol_of_atoms": 0.91, "density_g_per_cm3": 8.75, "volume_Å3_per_atom": 19.43, "magnetic_order": "none", "formation_energy_with_spin_orbit_eV_per_atom": -0.436, "band_gap_with_spin_orbit_eV": 0.0, "states_at_fermi_level_with_spin_orbit_per_eV_per_atom": 0.38, "dimensions_of_bonding": 3, "is_polar": false, "nearest_neighbours_Å": {"Au–Ga": 2.52, "Pd–Ga": 2.57, "Ca–Au": 3.16}, "neighbours": {"Ca": "6 Au at 3.16 Å and 6 Ga at 3.33 Å", "Pd": "8 Ga (2 at 2.57 and 6 at 2.64 Å) [cube]", "Au": "6 Ga (3 at 2.52 and 3 at 3.21 Å) and 3 Ca at 3.16 Å", "Ga1": "3 Pd at 2.64 Å, 6 Ga (3 at 3.01 and 3 at 3.05 Å) and 3 Au at 3.21 Å", "Ga2": "3 Au at 2.52 Å, 1 Pd at 2.57 Å, 3 Ga at 3.05 Å and 3 Ca at 3.33 Å"}, "shortest_distances_of_other_pairs_Å": {"Pd–Au": 3.79}, "lowest_mixture_of_other_formulas": [{"formula": "Ca2Au3Ga5", "space_group": "Ibam", "share_of_atoms": 0.417, "formation_energy_eV_per_atom": -0.584, "structure_is_from": "Alexandria"}, {"formula": "PdGa", "space_group": "P2_13", "share_of_atoms": 0.25, "formation_energy_eV_per_atom": -0.656, "structure_is_from": "the Materials Project"}, {"formula": "CaAu2Ga2", "space_group": "P4/nmm", "share_of_atoms": 0.208, "formation_energy_eV_per_atom": -0.605, "structure_is_by_analogy": true}, {"formula": "AuGa2", "space_group": "Fm-3m", "share_of_atoms": 0.125, "formation_energy_eV_per_atom": -0.225, "structure_is_from": "the Materials Project"}], "energy_above_that_mixture_meV_per_atom": 130}, "notes_on_the_results": {"notes": ["In a separate calculation of its elastic constants at 0 K, a strain lowered the structure's energy, so it came out mechanically unstable. These values are for it undistorted.", "No lower state came from starting with parallel spins."]}, "run_times": {"relaxation_and_ground_state": ["The learned potential PET-MAD, first guess at the structure, which DFT may not use (8 atoms): 10 s on 4 vCPUs (AMD EPYC).", "r²SCAN single point, 5 runs (8 atoms): from 9 s (256 k-points, light settings) to 20 s (722 k-points) on 4 vCPUs (Intel Xeon), summing to 74 s.", "r²SCAN relaxation, 2 runs (8 atoms): 8 s (338 k-points, 6 steps) and 22 s (722 k-points, 5 steps) on 16 vCPUs (Intel Xeon).", "r²SCAN single point with band energies (8 atoms, 392 k-points, bands at 156 k-points): 6 s on 16 vCPUs (AMD EPYC).", "r²SCAN single point with density of states (8 atoms, 121 k-points, 968-point k-mesh for the density of states): 35 s on 4 vCPUs (Intel Xeon).", "r²SCAN+SOC single point with density of states (8 atoms, 121 k-points, 968-point k-mesh for the density of states): 16 s on 16 vCPUs (Intel Xeon).", "Together these used 22 vCPU-minutes."]}}